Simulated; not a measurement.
{"formula": "Sc4C2SbTe", "space_group": "P-6m2", "property": "Mössbauer parameters", "of": {"nucleus": "121Sb"}, "method": {"name": "r²SCAN", "program": "dft", "known_error": "In our tests its isomer shifts missed 16 measured ones by 0.5 mm/s on average, and its quadrupole couplings missed 83 measured ones of various elements, three of them Sb's, by 10% in the median."}, "notes": ["The parameters are for atoms at rest. Velocities are for the γ ray of 37.13 keV. The coupling is eQVzz, for the ground level's tabulated quadrupole moment Q of −543 mb (Stone, IAEA, INDC(NDS)-0833, 2021).", "The isomer shift is against InSb, from the density at the nucleus by a straight line that is fitted to the measured shifts of 16 sites. In our tests that line put InSb itself at +0.47 mm/s, and not at zero. How well it ranks similar crystals hasn't been tested.", "Spin–orbit coupling is left out, which can move the gradients at and beside Sb and Te. In our tests it moved some heavy elements' by next to nothing, and Bi's in Bi₂Se₃ by over half."], "structure": {"cell": {"a": 3.494, "c": 13.709}, "sites": [["Sc", "2g", 0, 0, 0.3412], ["Sc", "2h", "1/3", "2/3", 0.168], ["C", "2i", "2/3", "1/3", 0.2555], ["Sb", "1a", 0, 0, 0], ["Te", "1d", "1/3", "2/3", 0.5]], "relaxed_in": "r²SCAN", "starting_structure": "a calculated one from the Open Quantum Materials Database"}, "values": {"sites": {"Sb": {"isomer_shift_mm_per_s": -0.46, "quadrupole_coupling_mm_per_s": 14.63, "Vzz_1e21_V_per_m2": -33.4, "asymmetry": 0, "Vzz_axis": "along c"}}}, "ground_state": {"method": "r²SCAN", "program": "dft", "energy_above_hull_meV_per_atom": 15, "magnetic_order": "none"}, "notes_on_the_results": {"notes": ["By Löwdin's projections, Sb's valence shell holds 1.68 s and 3.72 p electrons, of which the p orbital along the axis of Vzz holds 1.47 electrons, and the two across it 1.13 each on average. These counts move charge from anions to cations, so they compare only between sites with like neighbours, and to about 0.03 electron. In our tests such counts followed large changes of a gradient, but not always those of about 10%. In a few test crystals an s electron was worth about −19 mm/s of shift, and a p electron +1."]}, "run_times": {"this_property": ["r²SCAN single point with electric field gradients (8 atoms, 3,174 k-points): 16 s on 16 vCPUs (AMD EPYC).", "r²SCAN single point with electric field gradients (8 atoms, 1,620 k-points): 26 s on 4 vCPUs (AMD EPYC).", "r²SCAN single point (8 atoms, 784 k-points): 26 s on 4 vCPUs (AMD EPYC).", "Together these used 7.7 vCPU-minutes."]}}